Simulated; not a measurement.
{"formula": "YAu4In3", "space_group": "R-3m", "property": "Mössbauer parameters", "of": {"nucleus": "197Au"}, "method": {"name": "r²SCAN", "program": "dft", "known_error": "Those of linear gold(I) were 11 to 38% too small, and those of square-planar gold(III) up to 1.9 mm/s off, most of all where the measured one is near zero."}, "notes": ["Spin–orbit coupling is left out, which can move the gradients at and beside Au and In. In our tests it moved some heavy elements' by next to nothing, and Bi's in Bi₂Se₃ by over half.", "The line was fitted to shifts from −1.47 to +2.45 mm/s, so one outside that range may be further off."], "caution": "Some of these results are doubtful; see the notes after them.", "values": {"sites": {"Au1": {"isomer_shift_mm_per_s": null, "quadrupole_splitting_mm_per_s": 0.21, "Vzz_1e21_V_per_m2": 2.01, "asymmetry": 0, "Vzz_axis": "along c"}, "Au2": {"isomer_shift_mm_per_s": null, "quadrupole_splitting_mm_per_s": 0.82, "Vzz_1e21_V_per_m2": 7.75, "asymmetry": 0, "Vzz_axis": "along c (towards a neighbouring In)"}}}, "structure": {"cell": {"a": 4.646, "c": 27.131}, "sites": [["Y", "3a", 0, 0, 0], ["Au", "6c", 0, 0, 0.1225], ["Au", "6c", 0, 0, 0.386], ["In", "3b", 0, 0, 0.5], ["In", "6c", 0, 0, 0.2516]], "relaxed_in": "r²SCAN", "starting_structure": "a calculated one from the Alexandria database"}, "ground_state": {"method": "r²SCAN", "program": "dft", "energy_above_hull_meV_per_atom": 91, "magnetic_order": "none"}, "notes_on_the_results": {"notes": ["The parameters are for atoms at rest. Velocities are for the γ ray of 77.3 keV. The splitting has the sign of eQVzz, for the ground level's tabulated quadrupole moment Q of +547 mb (Stone, IAEA, INDC(NDS)-0833, 2021). A site's number counts its element's sites in the structure's order.", "At Au1 the isomer shift comes out as +2.69 mm/s.", "At Au1, a coarser mesh of k-points changes the quadrupole splitting by 0.01 mm/s.", "At Au2 the isomer shift comes out as +5.54 mm/s.", "By Löwdin's projections in the DFT code, Au1's d orbitals hold 9.67 electrons, and dxy + dx²−y² − (dxz + dyz)/2 − dz² is −0.03, with z along the axis of Vzz; Au2's d orbitals hold 9.64 electrons, and dxy + dx²−y² − (dxz + dyz)/2 − dz² is −0.03, with z along the axis of Vzz. These counts move charge from anions to cations, so they compare only between sites with like neighbours, and to about 0.03 electron. A positive imbalance makes Vzz more positive, but uneven p orbitals, which aren't counted, often outweigh it.", "The isomer shift is against a source in Pt, from the density at the nucleus by a straight line that is fitted to the measured shifts of 12 sites. It misses those by nearly a fifth of their range, so the shift isn't given as a value."]}, "run_times": {"this_property": ["r²SCAN single point with electric field gradients (8 atoms, 2,700 k-points): 53 s on 4 vCPUs (Intel Xeon).", "r²SCAN single point with electric field gradients on a coarser k-mesh as a check (8 atoms, 1,323 k-points): 29 s on 4 vCPUs (Intel Xeon).", "r²SCAN single point (8 atoms, 578 k-points): 36 s on 4 vCPUs (Intel Xeon).", "Together these used 7.9 vCPU-minutes."]}}